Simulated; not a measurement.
{"formula": "Rb3PuO4(OH)2·H2O", "space_group": "P2_1/c", "property": "Bader charges", "method": {"name": "r²SCAN+U (U = 1 eV on Pu), with Bader's analysis of the density", "program": "our DFT code", "known_error": "In our tests on over 100 crystals, our DFT code's and VASP's mean charges of an element differed by 0.01 e in the median, and by about 0.3 e at most, in perchlorates, where our DFT code's match a calculation with all the electrons."}, "notes": ["Sites are numbered by element in the order of the structure's list, and are given only where an element's atoms differ by 0.05 e or more.", "A Bader charge is not an oxidation state: in a salt it's usually smaller, and in an alloy it also counts how the atoms share the space.", "Our own script averages the atoms' charges, and gives any maximum of the density on a bond between two like atoms of a non-metal or metalloid to those atoms.", "The values leave out spin–orbit coupling.", "The remaining notes are on the crystal's structure and ground state.", "With spin–orbit coupling a gap in r²SCAN+U is usually too narrow, so it needn't be nearer the real one than the gap without.", "r²SCAN+U can choose the wrong magnetic order, or give one to a crystal that really has none."], "caution": "The crystal's structure or ground state is in some doubt; see the notes after the results.", "structure": {"cell": {"a": 6.418, "b": 11.245, "c": 13.504, "beta": 116.8}, "sites": [["Rb", "4e", 0.0092, 0.2206, 0.2439], ["Rb", "4e", 0.2612, 0.6222, 0.0537], ["Rb", "4e", 0.4584, 0.5397, 0.632], ["Pu", "4e", 0.3707, 0.2053, 0.5923], ["O", "4e", 0.0465, 0.1663, 0.0088], ["O", "4e", 0.0613, 0.0191, 0.8622], ["O", "4e", 0.1994, 0.1094, 0.6417], ["O", "4e", 0.2588, 0.1168, 0.4597], ["O", "4e", 0.3134, 0.5736, 0.8234], ["O", "4e", 0.4583, 0.6983, 0.457], ["O", "4e", 0.4852, 0.2089, 0.2259], ["H", "4e", 0.0137, 0.1123, 0.056], ["H", "4e", 0.0611, 0.0776, 0.9185], ["H", "4e", 0.0802, 0.5399, 0.708], ["H", "4e", 0.2988, 0.5134, 0.8712]], "relaxed_in": "r²SCAN+U (U = 1 eV on Pu)", "starting_structure": "a calculated one from the Materials Project"}, "values": {"mean_charges_e": {"Rb": 0.88, "Pu": 2.74, "O": -1.11, "H": 0.59}, "charges_of_unlike_sites_e": {"O1": -1.28, "O2": -1.32, "O3": -0.96, "O4": -0.99, "O5": -1.27, "O6": -0.96, "O7": -0.98, "H1": 0.56, "H2": 0.63, "H3": 0.62, "H4": 0.57}, "mean_basin_volumes_Å3": {"Rb": 25.7, "Pu": 13.3, "O": 17.0, "H": 1.9}}, "ground_state": {"method": "r²SCAN+U", "program": "our DFT code", "energy_above_hull_meV_per_atom": 0, "magnetic_order": "ferromagnetic", "kind_of_order_is_decided_in_this_method": false}, "notes_on_the_results": {"notes": ["The remaining notes are on the crystal's structure and ground state.", "The ground state's moments on plutonium are the spins alone, without the orbital moments that spin–orbit coupling brings. The real moments on plutonium, and their order, may be quite different, or they may vanish.", "The magnetic order is undecided, since the lowest states are too close to rank with confidence.", "The ground state's band edges weren't searched for again with spin–orbit coupling, so its gap with that may be too wide."]}, "run_times": {"this_property": ["Our DFT code, r²SCAN+U single point with Bader charges (60 atoms, 54 k-points, spin-polarised): 2.6 min on 16 vCPUs (AMD EPYC)."]}}